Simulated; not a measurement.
{"formula": "Rb3Ac2PuSe6", "space_group": "C2/m", "property": "magnetic ground state among collinear orders", "method": {"name": "r²SCAN+rVV10", "program": "dft", "known_error": "On compounds of Ce, Yb and the actinides in our tests, it told rightly whether a magnet has a net moment or is an antiferromagnet in 29 of 41, and gave moments to 30 of 43 that have no magnetic order."}, "notes": ["The moments are spins alone, and a site's is that within a sphere whose radius is about 0.4 of its atom's shortest bond.", "The values with spin–orbit coupling rest on a further run, with no atom moved and the spins started along c. All the others leave it out. A small change in an actinide's spin doesn't show that the coupling matters little.", "A partly filled 5f shell has several states in r²SCAN, and a calculation can end in one that is up to 0.1 eV per atom above the lowest, with another gap and another ranking of the magnetic orders.", "The moments on plutonium are the spins alone, without the orbital moment, which opposes the spin and is usually as large or larger. The real moments on plutonium, and their order, may be quite different, or they may vanish. With five 5f electrons plutonium's real moment is about 1 μB at most, and with six it is zero, so a larger spin here doesn't mean a larger real moment.", "r²SCAN puts the filled 5f levels of plutonium too high and the empty ones too low, so the real gap may be much wider than r²SCAN's.", "With spin–orbit coupling a gap in r²SCAN+rVV10 is usually too narrow, so it needn't be nearer the real one than the gap without."], "caution": "Some of these results are doubtful; see the notes after them.", "values": {"magnetic_order": "ferromagnetic", "kind_of_order_is_decided_in_this_method": false, "net_moment_μB_per_formula_unit": 5.0, "magnetisation_T": 0.14, "site_moments_μB": {"Pu": 4.86}, "with_spin_orbit": {"sizes_of_spin_moments_μB": {"Pu": 4.67}, "net_spin_moment_μB_per_formula_unit": 4.85}, "without_it_on_the_same_k_points": {"sizes_of_spin_moments_μB": {"Pu": 4.86}, "net_spin_moment_μB_per_formula_unit": 5.0}, "list_of_orders": [{"order": "spins opposed in half of the Pu–Pu pairs at 7.78 Å and none at 8.31 Å", "energy_meV_per_magnetic_atom": -0.7}, {"order": "spins opposed in none of the Pu–Pu pairs at 7.78 Å and all at 8.31 Å", "energy_meV_per_magnetic_atom": -0.1}, {"order": "parallel spins", "energy_meV_per_magnetic_atom": 0}, {"order": "spins opposed in half of the Pu–Pu pairs at 7.78 Å and all at 8.31 Å", "energy_meV_per_magnetic_atom": 0.3}, {"order": "spins opposed in all of the Pu–Pu pairs at 7.78 Å and all at 8.31 Å", "energy_meV_per_magnetic_atom": 0.3}]}, "structure": {"cell": {"a": 7.8, "b": 13.466, "c": 8.313, "beta": 108.23}, "sites": [["Rb", "2a", 0, 0, 0], ["Rb", "4g", 0, 0.3315, 0], ["Ac", "4h", 0, 0.1664, 0.5], ["Pu", "2d", 0, 0.5, 0.5], ["Se", "4i", 0.2492, 0, 0.7073], ["Se", "8j", 0.2289, 0.3402, 0.7067]], "relaxed_in": "r²SCAN+rVV10", "starting_structure": "a calculated one from the Alexandria database"}, "ground_state": {"method": "r²SCAN+rVV10", "program": "dft", "energy_above_hull_meV_per_atom": 7}, "notes_on_the_results": {"notes": ["By their coarse meshes of k-points, the list's energies can be several meV off.", "The magnetic order is undecided, since the lowest states are too close to rank with confidence. One of them has opposed spins and no net moment, and the values are for another.", "This is the lowest state found from seven collinear starts. The list's distances and energies, per Pu, are from rougher runs with fewer k-points, on the structure relaxed from parallel spins. With the full k-points, and relaxed only where that promised a gain, the best other state (spins opposed in all of the pairs at 7.78 Å and none at 8.31 Å) lies within 0.1 meV per Pu of it. In the rougher runs, an opposed order at +0.3 meV per Pu has a gap in r²SCAN+rVV10 that is 0.06 eV wider than parallel spins'. The list leaves out further states, from +0.5 up."]}}